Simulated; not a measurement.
{"formula": "CaNiSi2O6", "space_group": "C2/c", "property": "magnetic ground state among collinear orders", "method": {"name": "r²SCAN+U (U = 2.4 eV on Ni)", "program": "dft", "known_error": "On oxides and halides with a U in our tests, it told rightly whether a magnet has a net moment or is an antiferromagnet in 158 of 184, missed measured ordered moments by 0.3 μB on average, and gave an order to 10 of 11 that really have none."}, "notes": ["The moments are spins alone, and a site's is that within a sphere whose radius is about 0.4 of its atom's shortest bond.", "A label such as O1 counts that element's sites, in the structure's order.", "In our tests on oxides of divalent Mn or Ni, the gap in r²SCAN with a U was mostly too narrow, by up to 1.8 eV."], "caution": "Some of these results are doubtful; see the notes after them.", "structure": {"cell": {"a": 9.764, "b": 8.89, "c": 5.24, "beta": 105.92}, "sites": [["Ca", "4e", 0, 0.2024, 0.25], ["Ni", "4e", 0, 0.5908, 0.25], ["Si", "8f", 0.2128, 0.0931, 0.7719], ["O", "8f", 0.1161, 0.413, 0.143], ["O", "8f", 0.1396, 0.2511, 0.6799], ["O", "8f", 0.1486, 0.0187, 0.0067]], "relaxed_in": "r²SCAN+U (U = 2.4 eV on Ni)", "starting_structure": "a measured one from the Crystallography Open Database"}, "values": {"magnetic_order": "antiferromagnetic", "kind_of_order_is_decided_in_this_method": true, "net_moment_μB_per_formula_unit": 0.0, "site_moments_μB": {"Ni": [1.73, -1.73], "O1": [0.06, -0.06]}, "list_of_orders": [{"order": "the ground state's order (spins opposed in none of the Ni–Ni pairs at 3.08 Å, all at 5.63 Å and all at 6.60 Å)", "energy_meV_per_magnetic_atom": -2.0}, {"order": "spins opposed in none of the Ni–Ni pairs at 3.08 Å, half at 5.63 Å and half at 6.60 Å", "energy_meV_per_magnetic_atom": -0.9}, {"order": "parallel spins", "energy_meV_per_magnetic_atom": 0}, {"order": "spins opposed in half of the Ni–Ni pairs at 3.08 Å, all at 5.63 Å and half at 6.60 Å", "energy_meV_per_magnetic_atom": 0.2}, {"order": "spins opposed in all of the Ni–Ni pairs at 3.08 Å, all at 5.63 Å and none at 6.60 Å", "energy_meV_per_magnetic_atom": 2.2}]}, "measured": ["The measured magnetic order is antiferromagnetic (quoted by Henderson et al., 2012).", "A real order can be non-collinear, or repeat over a longer distance than any of the few arrangements that are calculated."], "ground_state": {"method": "r²SCAN+U", "program": "dft", "energy_above_hull_meV_per_atom": 0}, "notes_on_the_results": {"notes": ["By their coarse meshes of k-points, the list's energies can be several meV off.", "Spins are parallel out to 5.24 Å, and opposed in all of the Ni–Ni pairs at 5.63 Å and in all at 6.60 Å. The spins form alternating (100) layers, 4.7 Å apart.", "This is the lowest state found from 11 collinear starts. The list's distances and energies, per Ni, are from rougher runs with fewer k-points, on the structure relaxed from parallel spins. With the full k-points, and relaxed only where that promised a gain, this state lies 1.8 meV per Ni below parallel spins. The list leaves out further states, from +0.5 up."]}}